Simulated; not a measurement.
{"formula": "ZrGeF6", "space_group": "P2/c", "property": "large polarons", "method": {"name": "r²SCAN+rVV10, by Fröhlich's model and Feynman's solution of it, from the band masses, the Born charges and the vibrations at Γ, with the response to a field in r²SCAN", "program": "dft", "known_error": "In our tests on six simple semiconductors and halides, the electrons' coupling lay within 20% of the value that follows from measurements in five (listed by Devreese, arXiv:cond-mat/0004497) and was half of it in CuCl (whose measured phonon we took from memory), and holes, edges of d or f bands and compounds of Pb, Bi or Po weren't tested."}, "notes": ["Masses are in electron masses, at the polar phonons' energy from each band edge, and α is the Fröhlich coupling. The model leaves out short-range forces, which can trap a carrier whatever its α.", "Here k is in the reciprocal vectors of the cell that is given.", "The remaining notes are on the crystal's structure and ground state.", "The gap of a halide in r²SCAN+rVV10 is typically 25 to 35% too narrow, by our tests."], "values": {"electron_frohlich_coupling": 12.5, "electron_polaron_binding_meV": null, "electron_polaron_mass_m_e": null, "hole_frohlich_coupling": 8.21, "hole_polaron_binding_meV": null, "hole_polaron_mass_m_e": null, "mean_longitudinal_polar_phonon_meV": 46}, "structure": {"cell": {"a": 6.422, "b": 5.195, "c": 7.114, "beta": 118.74}, "sites": [["Zr", "2e", 0, 0.0363, 0.25], ["Ge", "2f", 0.5, 0.5902, 0.25], ["F", "4g", 0.105, 0.1963, 0.0173], ["F", "4g", 0.2424, 0.3112, 0.4174], ["F", "4g", 0.3256, 0.15, 0.8053]], "relaxed_in": "r²SCAN+rVV10", "starting_structure": "a guess, made by putting other elements into another crystal's structure, and relaxing or resizing it with learned potentials"}, "ground_state": {"method": "r²SCAN+rVV10", "program": "dft", "energy_above_hull_meV_per_atom": 18, "magnetic_order": "none"}, "notes_on_the_results": {"notes": ["ε∞ is 2.88 and ε₀ is 37.7, and 1/ε∞ − 1/ε₀, as a mean over directions, is 0.300. The longitudinal polar modes that screen most lie between 14 and 75 meV. One mean stands for them only roughly.", "Electrons, at the zone-boundary point k = (0.5, 0, 0): the conductivity mass is 4.3, and α uses ⟨√m⟩² = 5.3. Summed over the polar modes, α is 12.47, and with a mean phonon of 46 meV the length √(ħ/2mω) is 4.0 Å. The polaron is bound by 886 meV, and its mass is 5200. With the band's anisotropy, the coupling is taken to add to the polaron's mass as α = 16.52 would in a round band. By direction and band, the masses run from about 2.0 to 18 or more, so one mass stands for them only roughly. The polaron's binding and mass count as no value, since so strongly coupled a carrier may well trap itself and hop, which a large polaron's model doesn't describe. Another valley at a point near k = (0, 0.22, 0), 0.06 eV further from the gap, is left out.", "Holes, at the zone-boundary point k = (0.5, 0.5, 0): the conductivity mass is 2.1, and α uses ⟨√m⟩² = 2.3. Summed over the polar modes, α is 8.21, and with a mean phonon of 46 meV the length √(ħ/2mω) is 6.1 Å. The polaron is bound by 462 meV, and its mass is 120. The polaron's binding and mass count as no value, since so strongly coupled a carrier may well trap itself and hop, which a large polaron's model doesn't describe. Another valley at Γ, 0.06 eV further from the gap, is left out.", "The remaining notes are on the crystal's structure and ground state.", "An estimate puts this formula's other structure higher. It rests on a stored DFT result in the DFT code's r²SCAN, shifted by a fit to the scale of the DFT code's r²SCAN+rVV10. Only the shift depends on a structure that a learned potential relaxed."]}, "run_times": {"this_property": ["r²SCAN+rVV10 finite-difference Γ-point phonons with their ground state (16 atoms, 48 k-points): 64 s on 16 vCPUs (AMD EPYC).", "r²SCAN DFPT permittivity and Born charges with their ground state (16 atoms, 48 k-points, further k-points of its own for the field's response): 12 s on 16 vCPUs (AMD EPYC).", "r²SCAN+rVV10 single point with band energies, 2 runs (16 atoms, 48 k-points, bands at 105 k-points): 9 to 10 s each on 16 vCPUs (AMD EPYC).", "r²SCAN+rVV10 single point with band energies, 6 runs (16 atoms, 48 k-points): from 10 s (bands at 5 k-points) to 11 s (bands at 8 k-points) on 4 vCPUs (AMD EPYC), summing to 63 s.", "Together these used 30 vCPU-minutes."]}}